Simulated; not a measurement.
{"formula": "Y2Co3Ge", "space_group": "P6_3/mmc", "property": "plasma frequency and Fermi velocity", "method": {"name": "r²SCAN", "program": "The DFT code and BoltzTraP2 26.3.1", "known_error": "In our tests on 28 metals, its plasma frequencies missed the measured ones by 13% in the median and were mostly too high, most of all in the magnets Fe and FeSn, at 1.7 and 2.6 times the measured."}, "notes": ["BoltzTraP2 interpolated the bands from 520 irreducible k-points. The sums over the Fermi surface are at 300 K, without spin–orbit coupling. The plasma frequency is Drude's, unscreened. All electrons are taken to have one mean free path λ, which isn't calculated. Correlations that make electrons heavier are left out.", "These are the figures of the magnetic order that is given, and can change much with that order.", "The remaining notes are on the crystal's structure and ground state.", "r²SCAN puts the magnetic metals Cr, Fe and Co too low in energy beside many of their compounds, so one that has been made can seem unstable, most of all where that element is among its competing phases.", "r²SCAN can give a metal moments that are too large, or that the real one lacks, and can choose the wrong order."], "values": {"plasma_frequency_eV": 2.42, "rms_fermi_velocity_1e5_m_per_s": 2.81, "resistivity_times_mean_free_path_1e-16_ohm_m2": 26.0, "lowest_plasma_frequency_eV": 2.08, "highest_plasma_frequency_eV": 2.97, "resistivity_times_mean_free_path_along_best_axis_1e-16_ohm_m2": 19.1, "resistivity_times_mean_free_path_along_worst_axis_1e-16_ohm_m2": 31.7, "spin_polarisation_of_current_percent": 7}, "structure": {"cell": {"a": 5.149, "c": 8.592}, "sites": [["Y", "4f", "1/3", "2/3", 0.0694], ["Co", "6h", 0.8252, 0.6504, 0.25], ["Ge", "2a", 0, 0, 0]], "relaxed_in": "r²SCAN", "starting_structure": "a calculated one from the Alexandria database"}, "ground_state": {"method": "r²SCAN", "program": "dft", "energy_above_hull_meV_per_atom": 129, "magnetic_order": "ferromagnetic"}, "notes_on_the_results": {"notes": ["The plasma frequency is 2.08 eV in the ab plane and 2.97 along c, with a root mean square of 2.42.", "The resistivity times λ is 31.7 × 10⁻¹⁶ Ω m² in the ab plane and 19.1 along c, with a harmonic mean of 26.0.", "The mean plasma frequency is 1.77 eV for the majority spin and 1.64 eV for the minority spin, which add in squares. In these sums the two spins have 0.22 and 0.24 states per eV and atom, with root-mean-square velocities of 2.99 and 2.64 × 10⁵ m/s. With one relaxation time, the current's spin polarisation is 7%, in favour of the majority spin."]}, "run_times": {"this_property": ["r²SCAN single point with band energies, 8 runs (12 atoms, 600 k-points, spin-polarised): from 17 s (bands at 48 k-points) to 39 s (bands at 320 k-points) on 16 vCPUs (AMD EPYC), summing to 3.7 min.", "BoltzTraP2, band interpolation and Boltzmann transport, 4 runs (12 atoms, 13 bands): from 5 s (222 irreducible k-points) to 10 s (520 irreducible k-points) on 4 vCPUs (AMD EPYC), summing to 28 s.", "Together these used 61 vCPU-minutes."]}}